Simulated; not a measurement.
{"what": "Modifying a surface, as before an etch: added HF, on 4H-SiC(000-1), with one H on each top C atom", "coverage": "6 HF molecules in the cell, which is 6.1 per nm², or 1/2 for each (1×1) cell of the unreconstructed face", "series": "The coverage changes, through 1, 2, 3, 4 and 6 in the cell.", "method": "Plane-wave PAW DFT in our DFT code, with a smooth cutoff centred on 570 eV, a Γ-centred 3×3 mesh, a dipole correction, and Gaussian smearing of 0.02 eV, extrapolated to zero. Slabs and gases were relaxed in r²SCAN+rVV10. RPBE, rev-vdW-DF2 and HSE06 are single points on the r²SCAN+rVV10 structures and lattice, and of those only rev-vdW-DF2 has dispersion. The cell keeps the untreated lattice, so a modified layer can be strained. Energies have no zero-point, thermal or spin–orbit terms, and none is a barrier. Each slab's energy had a search for lower electronic states, spin-polarised ones included (a lighter one in HSE06). Each gas is the lowest of a few shapes, in each functional's own lowest spin, which needn't be the measured ground state.", "starting_surface": "C₄₈H₂₄Si₄₈, over 98.3 Å². The slab was cut from the bulk crystal, with 4 bilayers and an H-capped back. The lowest bilayer and its H are held. It ends on a hexagonally stacked bilayer, which is one of this polytype's two sorts of terrace.", "search": "Basin hopping with short anneals, on the learned potentials PET-MAD-XS and PET-MAD-S (1.6), which have no spin, tried 16,524 structures, with the added atoms on the surface, in its bonds and beneath it. From the lowest, 200 more were tried on another learned potential. The lowest structures at a neighbouring coverage (after a further search) and with other added elements were also tried here, first on a learned potential. The structure shown was missed by this coverage's own search, and found by a further search from a neighbouring coverage's lowest. The surface's own atoms could move, but none was added or lost. A structure didn't count if a molecule had come off (but for a hydride that hydrogen bonds hold), if two like added atoms had bonded, if one lay among the held atoms, or if it stood over 6 Å above the starting top. DFT calculated 21 of them and relaxed 6, with PET-MAD-S choosing the optimiser's steps. The lowest in this cell needn't be the real surface's form, nor one that it can reach.", "known_errors": "This kind's check against measurements passed for structures, and missed for energies and levels. In r²SCAN+rVV10, 25 bond lengths of adatoms on metals, Si and Ge were off by a mean 1.3% (0.03 Å), and the commonest site was right in all 30 layers, though for I on Ni(100) the lowest structure was a rebuilt one, and not the measured overlayer. It overbound H, O, Cl and I on metals by a mean 12% of the bond to the free atom (0.41 eV in 14 cases, against a mark of 8%), and by 28% in the four with a halogen. On those 14, rev-vdW-DF2 erred by 12% and RPBE by 5%. They take the lowest calculated coverage, which can be below the measured one. In r²SCAN+rVV10, eight changes of a work function, ionisation energy or electron affinity were off by a mean 38% (0.51 eV, against a mark of 25%), and 11 of 12 measured signs were right. The largest error was 87% (2.6 eV), for O on diamond, where the search found a rebuilt layer that the real surface needn't have. No binding energy was checked on a semiconductor. Against nine measured enthalpies of reactions among main-group gases, the bare electronic energies were off by a mean 2% (0.16 eV) in r²SCAN+rVV10, 8% in RPBE, 5% in rev-vdW-DF2 and 2% in HSE06. Against four of tungsten's fluorides, which also lack spin–orbit coupling, r²SCAN+rVV10 overbound by a mean 7% (0.9 eV). Removal energies haven't been checked against measurements, and aren't etch rates. They can jump by several eV between coverages, with how well the hole heals. Of about 1,600 whose remaining atoms another calculation also reached, a fifth were over 10% lower with the rest in its lowest known form. RPBE's removal energies can be far below the others'. In one test each on Si, TiN and HfO₂, relaxing the slabs in RPBE at its own volume raised them by 1, 5 and 19% (up to 0.65 eV), which closed under a fifth of that difference. A second search, twice as hard and from another seed, ended over 0.05 eV a cell above or below the first in 3 of 78 plain overlayers, and in 33 of 76 rebuilt layers. Those 33 differed by a median 3% of the mean reaction energy (0.04 eV), and four by over 10%. On the same structures and one k-point, VASP differed from our DFT code by a mean 0.7% in both 173 reaction energies (0.01 eV) and 100 removal energies (0.03 eV). Lower structures can still have been missed. A rebuilt layer's shift of levels depends on the structure that its search ended in, which all the methods share. In 76 such layers a second search moved it by a mean 22% (0.24 eV) in r²SCAN+rVV10, and by up to 2 eV, with a change of sign. It moved 78 plain overlayers' shifts by a mean 4%, and seven of those by 0.05 to 0.5 eV.", "lowest_structure_in_r²SCAN+rVV10": "Back bonds broken in the cell: 6. Added atoms that lie beneath a neighbour: 0. Atoms other than H, N, O, S and halogens that lie over 1.2 Å from the starting places that they best match: 2 Si (up to 3.7 Å; 2 lifted by over 1.5 Å, and at most 3.1). Still whole: 0 of the 6 HF.", "reaction_energies_eV (negative is downhill)": [{"reaction": "HF(g) → HF(surface, split or whole)", "mean_from_the_starting_surface": {"r²SCAN+rVV10": -1.31, "RPBE": -0.84, "rev-vdW-DF2": -1.14, "HSE06": -1.05}, "methods_on_its_sign": "they agree", "mean_from_4_to_6_in_the_cell": {"r²SCAN+rVV10": -1.45, "RPBE": -0.95, "rev-vdW-DF2": -1.25, "HSE06": -1.21}}], "taking_off_an_atom": {"about": "The energy to take one atom of the surface into the gas, alone or with ligands from within 5 Å. PET-MAD-S ranked up to 12 unlike atoms that have enough within that reach, mostly with only their own and the nearest others, and DFT relaxed what the easiest of those left behind. That had no further search, so each value is an upper bound on its reaction's energy in this cell. A lone atom was taken from a modified site. Bonds and moves are net changes, since a like atom can drop into the hole. Only these products were tried.", "from_this_surface": [{"leaves_as": "SiF₃(g)", "its_unpaired_electrons_in_r²SCAN+rVV10": 1, "energy_eV": {"r²SCAN+rVV10": 3.78, "RPBE": 2.92, "rev-vdW-DF2": 3.68, "HSE06": 3.52}, "methods_on_the_sign": "they agree", "bonds_cut": {"C–Si": 1}, "its_ligands": "It had 3 of its 3 ligands already.", "atoms_tried": 5, "largest_move_of_the_rest_Å": 1.16}, {"leaves_as": "SiF₄(g)", "its_unpaired_electrons_in_r²SCAN+rVV10": 0, "energy_eV": {"r²SCAN+rVV10": 3.11, "RPBE": 2.0, "rev-vdW-DF2": 2.78, "HSE06": 2.64}, "methods_on_the_sign": "they agree", "bonds_cut": {"C–Si": 1, "Si–F": 1}, "its_ligands": "It had 3 of its 4 ligands, and took 1 from other atoms.", "atoms_tried": 3, "largest_move_of_the_rest_Å": 2.54}, {"leaves_as": "CF₄(g)", "its_unpaired_electrons_in_r²SCAN+rVV10": 0, "energy_eV": {"r²SCAN+rVV10": 10.39, "RPBE": 8.85, "rev-vdW-DF2": 9.6, "HSE06": 9.66}, "methods_on_the_sign": "they agree", "bonds_cut": {"C–Si": 2, "C–H": 2, "Si–F": 4}, "net_bonds_gained_by_the_rest": {"Si–Si": 1, "Si–H": 3}, "its_ligands": "It had none of its 4 ligands, and took 4 from other atoms.", "atoms_tried": 4, "largest_move_of_the_rest_Å": 1.54}], "from_the_starting_surface": [{"leaves_as": "Si(g)", "its_unpaired_electrons_in_r²SCAN+rVV10": 2, "energy_eV": {"r²SCAN+rVV10": 12.43, "RPBE": 11.65, "rev-vdW-DF2": 12.36, "HSE06": 12.65}, "methods_on_the_sign": "they agree", "bonds_cut": {"C–Si": 4}, "atoms_tried": 1, "largest_move_of_the_rest_Å": 0.59, "with_the_rest_in_its_lowest_known_form": {"about": "Another calculation reached a lower structure of the remaining atoms, by taking SiH₄ off the surface with added H (4 in the cell). Getting there from this one may take several hops, which weren't calculated.", "energy_eV": {"r²SCAN+rVV10": 11.87, "RPBE": 10.19, "rev-vdW-DF2": 10.94, "HSE06": 11.71}}}]}, "the_modified_layer": {"about": "All in r²SCAN+rVV10, as means over each group. For the surface's own atoms, two numbers are the values before and after the modification. Bonds are judged by distance. A back bond joins two of the starting surface's atoms, other than H and terminal groups, and counts as broken once it's 25% longer or another atom has gone into it. ICOHP (more negative for a stronger covalent bond, and not a bond energy) and the bond order ICOBI come from our DFT code's own, still provisional projection, and compare only between bonds of the same elements. Bader's charges are left out where their basins are in doubt. Löwdin's depend on the projection, and show only trends.", "added_atoms": [{"atoms": "6 F, bonded to 1 Si", "height_over_those_Å": 0.6, "Bader_charge_e": -0.87, "Löwdin_charge_e": -0.47, "F–Si": {"length_Å": 1.58, "ICOHP_eV": -8.99, "ICOBI": 0.68}}, {"atoms": "6 H, bonded to 1 C", "height_over_those_Å": 0.39, "Bader_charge_e": -0.01, "Löwdin_charge_e": 0.17, "H–C": {"length_Å": 1.084, "ICOHP_eV": -9.11, "ICOBI": 0.91}}], "lowest_and_highest_added_atom_over_the_starting_top_Å": [-2.58, 2.39], "mean_distance_to_the_nearest_like_added_atom_Å": {"H": 1.83, "F": 2.5}, "the_surface's_atoms": [{"atoms": "6 C, bonded to 1 H of the added atoms", "rise_Å": 0.19, "Bader_charge_e": [-2.42, -1.71], "change_of_Löwdin_charge_e": 0.09, "back_bonds_an_atom": {"before": 3.3, "kept": 2.3, "broken": 1.0}, "kept_back_bonds": {"to": "Si", "length_Å": [1.877, 1.863], "ICOHP_eV": [-7.24, -7.41], "ICOBI": [0.835, 0.846]}}, {"atoms": "2 lifted Si, bonded to 3 F of the added atoms", "rise_Å": 2.85, "Bader_charge_e": [2.91, 3.27], "change_of_Löwdin_charge_e": 0.77, "back_bonds_an_atom": {"before": 4.0, "kept": 1.0, "broken": 3.0}, "kept_back_bonds": {"to": "C", "length_Å": [1.873, 1.827], "ICOHP_eV": [-7.27, -7.92], "ICOBI": [0.843, 0.856]}}], "broken_back_bonds_in_the_cell": 6}, "levels_eV": {"about": "The edges are the highest filled and lowest empty levels on the mesh, from the vacuum over the top face. The whole slab's are often states of its untreated back, so the upper half's take only levels with a third or more of their weight above about the starting slab's middle, and can jump by 1 eV or more as a level crosses that share. They are a thin slab's, which may be surface states, and aren't the bulk's ionisation energy or electron affinity.", "edges": {"r²SCAN+rVV10": {"before": {"whole_slab": [-4.09, -1.16], "upper_half": [-4.09, -1.16]}, "after": {"whole_slab": [-5.58, -2.64], "upper_half": [-5.58, -2.64]}}, "HSE06": {"before": {"whole_slab": [-4.46, -0.96], "upper_half": [-4.46, -0.96]}, "after": {"whole_slab": [-6.01, -2.5], "upper_half": [-6.01, -2.5]}}}, "rise_of_the_vacuum_level_over_the_held_atoms'_potential": {"r²SCAN+rVV10": 1.47, "RPBE": 1.43, "rev-vdW-DF2": 1.42, "HSE06": 1.53}}, "other_structures": {"others_that_r²SCAN+rVV10_relaxed_to_within_0.01_to_0.2_eV_a_cell": 2}, "structure": {"about": "Relaxed in r²SCAN+rVV10, in Cartesian Å, and without its 60 deepest atoms.", "cell": [[10.652, 0.0, 0.0], [-5.326, 9.225, 0.0], [0.0, 0.0, 30.0]], "added": ["F 2.61 4.89 15.13", "F 1.55 2.63 14.54", "F 4.02 2.95 14.41", "F -0.07 4.81 14.35", "F 0.63 7.24 14.30", "F -1.81 6.58 14.25", "H 1.74 5.09 12.52", "H 4.87 3.78 11.85", "H 2.32 6.86 11.83", "H 4.87 5.42 11.79", "H 1.82 6.11 10.16", "H 4.41 4.60 10.16"], "others": ["Si 2.65 3.68 14.12", "Si -0.39 6.21 13.68", "H 2.92 8.12 12.88", "H 5.58 6.58 12.88", "H 5.62 2.56 12.84", "H -0.10 3.02 12.74", "H 7.91 4.58 12.74", "H 0.00 9.21 12.73", "H 2.68 1.37 12.72", "H 8.01 1.55 12.72", "H 0.05 0.06 12.71", "H -2.74 7.75 12.69", "C 2.46 4.30 12.40", "H 3.38 4.80 12.14", "C -0.25 6.15 11.86", "C 2.78 7.85 11.82", "C 5.42 6.34 11.82", "C 5.43 2.86 11.80", "H 0.81 6.22 11.67", "C -0.04 3.07 11.64", "C 7.94 4.60 11.64", "C 0.00 9.18 11.63", "C 2.67 1.48 11.63", "C 8.00 1.53 11.62", "C 0.02 0.05 11.61", "C -2.70 7.71 11.59", "Si 1.76 3.03 11.16", "Si -0.94 4.59 11.07", "Si 4.47 7.74 11.07", "Si 1.77 9.22 11.06", "Si -0.94 7.70 11.05", "Si -3.55 6.16 11.05", "Si 4.44 1.49 11.04", "Si 7.10 3.05 11.03", "Si 9.75 1.54 11.02", "Si 1.76 0.00 10.99", "C 1.79 3.10 9.23", "C -0.89 4.62 9.18", "C 4.44 7.69 9.17", "C -0.89 7.68 9.16", "C 1.78 9.22 9.16", "C 4.44 1.53 9.16", "C 7.09 6.15 9.16", "C 7.10 3.07 9.15", "C -0.89 1.54 9.14", "C 1.77 0.01 9.12", "C 1.78 6.15 9.07", "C 4.44 4.61 9.06", "Si 0.01 3.09 8.55", "Si 2.67 1.55 8.54", "Si 0.00 9.22 8.53", "Si 7.98 4.61 8.53", "Si -0.01 6.15 8.52", "Si 7.99 1.53 8.52", "Si 2.67 7.70 8.52", "Si 5.33 6.16 8.52", "Si -2.67 7.68 8.52", "Si 10.65 0.00 8.51", "Si 5.33 3.06 8.51", "Si 2.66 4.60 8.50"]}, "beyond_DFT": {"method": "The RPA is exact exchange and the random-phase approximation's correlation on PBEsol's orbitals, in our DFT code, as single points without spin on the r²SCAN+rVV10 structures, and rSE adds renormalised single excitations. The slabs have one shifted k-point, or 2×2 where that needed a large correction, and 10 Å or more of vacuum, and the response a cutoff of 200 eV, with our DFT code's own corrections for the mesh and that cutoff. A 2×2 mesh moved three such energies by at most 2%, and six with large corrections by 1 to 22% (about 0.02 eV at most). 400 eV moved three on Si(100) by about 1%. These values haven't been checked against measurements.", "k_mesh": "1×1", "reaction": "HF(g) → HF(surface, split or whole)", "mean_from_the_starting_surface_eV": {"RPA": -1.14, "RPA+rSE": -1.31}}, "run_times": ["r²SCAN+rVV10 relaxation of the starting surface in our DFT code, with other functionals' single points (120 atoms): 1,054 s on 16 vCPUs (Intel Xeon).", "r²SCAN+rVV10 relaxations of a gas in our DFT code, with other functionals' single points, 5 runs (1 to 5 atoms): 69 to 1,851 s each on 8 vCPUs (AMD EPYC).", "relaxations with the treatment undone, on the learned potential PET-MAD-S (1.6): 33 s on 16 vCPUs (Intel Xeon 6975P-C).", "r²SCAN+rVV10 relaxations of the surfaces that products leave behind, in our DFT code, with other functionals' single points, 2 runs (119 to 127 atoms): 2,658 to 5,196 s each on 16 vCPUs (AMD EPYC 9755, Intel Xeon).", "HSE06 single points in our DFT code, from r²SCAN+rVV10's states, 2 runs (120 to 132 atoms): 54 to 117 s each on one H100.", "basin hopping on the learned potentials PET-MAD-XS and PET-MAD-S (1.6), 4 runs (132 atoms): 3,726 to 3,792 s each on 16 vCPUs (AMD EPYC, Intel Xeon).", "random changes to structures, with no calculation: 10 s on 4 vCPUs (Intel Xeon).", "relaxations with a learned potential, and not DFT, 5 runs (132 atoms): 1 to 30 s each on one shared H100.", "r²SCAN+rVV10 relaxations of a coverage's candidates in our DFT code, with other functionals' single points, 2 runs (132 atoms): 821 to 1,972 s each on 16 vCPUs (AMD EPYC, Intel Xeon 6975P-C).", "a look for atoms to remove, on the learned potential PET-MAD-S (1.6): 121 s on 16 vCPUs (Intel Xeon).", "the RPA on PBEsol's orbitals, in our DFT code, 2 runs (120 to 132 atoms): 36 to 40 s each on one H100.", "the RPA on PBEsol's orbitals, in our DFT code (2 atoms): 10 s on one H200."]}